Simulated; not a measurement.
{"formula": "Mg2PtO4", "space_group": "Imma", "property": "spin–orbit splittings at the band edges", "method": {"name": "r²SCAN with spin–orbit coupling", "program": "dft", "known_error": "In our tests on 11 semiconductors with no atom heavier than tellurium, r²SCAN's split-off energies were typically 5% under the measured ones (in Carrier and Wei, arXiv:cond-mat/0403409), while its gaps are usually too narrow, and its spin splittings have had only one test against measurement (Sakano et al., arXiv:1205.3005)."}, "notes": ["The bands, and so the gap, were made self-consistent with spin–orbit coupling, with no atom moved.", "The crystal has an inversion, which with time reversal keeps every level twofold, so no band's spins are split.", "Coordinates of k are in the reciprocal axes of the conventional cell.", "The remaining notes are on the crystal's structure and ground state.", "In our tests on compounds of Rh, Ir, Pd, Pt or Au with oxygen or a halogen, the gap in r²SCAN was typically 30 to 50% narrower than HSE06's, which may itself be too wide."], "caution": "The crystal's structure or ground state is in some doubt; see the notes after the results.", "structure": {"cell": {"a": 5.935, "b": 6.128, "c": 8.518}, "sites": [["Mg", "4c", 0.25, 0.25, 0.25], ["Mg", "4e", 0, 0.25, 0.6426], ["Pt", "4a", 0, 0, 0], ["O", "8h", 0, 0.0203, 0.238], ["O", "8i", 0.2254, 0.25, 0.0021]], "relaxed_in": "r²SCAN", "starting_structure": "a calculated one from the Materials Project"}, "values": {"r²SCAN_gap_without_the_coupling_eV": 1.54, "r²SCAN_gap_with_the_coupling_eV": 1.6, "valence_top_at": "zone-boundary point k = (0, 0, 1)", "conduction_bottom_at": "near k = (0.51, 0.45, 0)", "valence_spin_splitting_meV": 0, "valence_spin_splitting_coefficient_α_eV_Å": 0, "conduction_spin_splitting_meV": 0, "conduction_spin_splitting_coefficient_α_eV_Å": 0}, "ground_state": {"method": "r²SCAN", "program": "dft", "energy_above_hull_meV_per_atom": 11, "magnetic_order": "none"}, "notes_on_the_results": {"notes": ["Without the coupling, the valence edge at the zone-boundary point k = (0, 0, 1) has three levels within 774 meV. With it, the second pair of levels there lies 456 meV lower than the first, and the third 879 meV lower. The closest fit to one threefold level has a split-off energy of 398 meV. That doesn't count as a value, since levels so far apart may be unrelated, and fit by chance.", "Without the coupling, the conduction edge isn't a threefold level that lies clear of the other bands, so it gets no split-off energy.", "The remaining notes are on the crystal's structure and ground state.", "The crystal lies 11 meV per atom above another structure of this formula, one built by analogy with a form of Mg₂TiO₄, in space group C2."]}, "run_times": {"this_property": ["r²SCAN+SOC single point with band energies (14 atoms, 4×4×4 k-mesh, with a search for the band edges over many further k-points): 9 s on 16 vCPUs (AMD EPYC)."]}}